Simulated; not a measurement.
{"formula": "BaSi2O5", "space_group": "Pnma", "property": "point defect", "of": {"defect": "interstitial O"}, "method": {"name": "HSE06 supercell at one k-point, with the atoms held where r²SCAN left them after a search in PBEsol, and corrected for its size", "program": "VASP 6.6.1, with our DFT code for the band gap and the permittivities, and pydefect 0.10.1 for the correction", "known_error": "This sort of defect wasn't checked systematically, but donors' levels deeper than 0.1 eV were 0.3 eV from measured ones on average, and anion vacancies' 0.5 eV."}, "notes": ["Charges from +2 to −2 were calculated, in a supercell of 128 atoms whose images lie 12.0 Å apart. There, at one mean-value k-point, away from Γ, VASP relaxed 17 defect structures with PBEsol, and then, with r²SCAN, the best at each charge that the defect held. A relaxation stops, often at its first step in the second functional, once it is predicted to gain under 4 meV more in the first or 8 meV in the second, and that gain is counted. One that runs out of steps may have up to 50 meV left. The size correction (after Kumagai and Oba) uses a static permittivity of 6.4 to 8.4 by axis.", "Each charge's spin was chosen in PBEsol, at a k-point that splits degenerate levels, so a higher one may be the true one. Only its likeliest places were calculated, so a lower one may have been missed. Only the nearest neighbours are listed, so longer bonds may be left out.", "The remaining notes are on the crystal's structure and ground state.", "The gap in r²SCAN is typically 20 to 30% too narrow, by our tests."], "caution": "Some of these results are doubtful; see the notes after them.", "structure": {"cell": {"a": 13.56, "b": 7.699, "c": 4.632}, "sites": [["Ba", "4c", 0.0437, 0.25, 0.2155], ["Si", "8d", 0.1834, 0.5481, 0.6378], ["O", "4c", 0.3383, 0.25, 0.0446], ["O", "8d", 0.0865, 0.0374, 0.7618], ["O", "8d", 0.219, 0.0541, 0.3458]], "relaxed_in": "r²SCAN", "starting_structure": "a measured one from the Crystallography Open Database"}, "values": {"host_band_gap_eV": 6.6, "stable_charges": [2, 1, 0, -1, -2], "transition_levels": [{"charges": "+2/+1", "above_valence_band_eV": 0.42, "below_conduction_band_eV": 6.18}, {"charges": "+1/0", "above_valence_band_eV": 1.23, "below_conduction_band_eV": 5.37}, {"charges": "0/-1", "above_valence_band_eV": 3.25, "below_conduction_band_eV": 3.36}, {"charges": "-1/-2", "above_valence_band_eV": 3.27, "below_conduction_band_eV": 3.33}]}, "ground_state": {"method": "r²SCAN", "program": "our DFT code", "energy_above_hull_meV_per_atom": 0, "magnetic_order": "none"}, "notes_on_the_results": {"notes": ["VASP then ran HSE06 on five of the defect's structures and on the perfect cell, with the atoms held. Those are the states that were stable in r²SCAN or might become so, and the hybrid hasn't tested any other charge. The valence-band top is the perfect cell's highest level, moved by r²SCAN's step from its k-point to the true top, and the gap of 6.6 eV is HSE06's by our DFT code.", "As the Fermi level rises through the gap, the defect's charge goes from +2 to +1, then 0, then −1, then −2. (+2/+1) lies 0.42 eV above the valence-band top and 6.18 eV below the conduction-band bottom. (+1/0) lies 1.23 eV above the valence-band top and 5.37 eV below the conduction-band bottom. (0/−1) lies 3.25 eV above the valence-band top and 3.36 eV below the conduction-band bottom. (−1/−2) lies 3.27 eV above the valence-band top and 3.33 eV below the conduction-band bottom.", "Counting from the valence-band top, the study from r²SCAN's energies, in the same gap, has (+2/+1) at 0.20 eV; (+1/0) at 1.28 eV; (0/−1) at 3.05 eV; (−1/−2) at 3.36 eV.", "At a charge of −2, it has 2 Si at 1.76 Å and 1 Ba at 2.57 Å, and one O atom has moved 0.7 Å away from it. At a charge of −1, with one unpaired electron and 94% of the atoms' spin on two O, it has 1 Si at 1.74 Å and 1 O at 2.10 Å. At a charge of 0, it has 1 O at 1.54 Å and 1 Si at 1.84 Å, and one O atom has moved 0.8 Å away from it. At a charge of +1, with one unpaired electron and 66% of the atoms' spin on one O, it has 1 O at 1.37 Å. At a charge of +2, it has 2 O at 1.46 Å.", "At a charge of +1, HSE06 leaves a force of 1.1 eV/Å, net of any in the perfect cell, on an atom, so that state might gain up to some tenths of an eV by relaxing.", "The charge −1 is stable by only 0.01 eV, which is within this method's error, so it may not be stable at all. In the study in r²SCAN, the last hole at a charge of +2 is bound hardly more deeply, if at all, than one that traps itself in the perfect crystal, which gains 1.07 eV with its self-interaction avoided. So it may belong or pass to the host, and that charge may not be stable. HSE06 often makes so wide a gap too narrow, by a few tenths of an eV or, in the widest, by over 2 eV, so levels may lie further from one edge or both than is given, and one just inside the true gap may be missed."]}, "run_times": {"this_property": ["Our DFT code, r²SCAN single point (32 atoms, 24 k-points): 16 s on 4 vCPUs (AMD EPYC).", "Our DFT code, HSE06 single point with band energies (32 atoms, 18 k-points, bands at 1 k-point): 2.4 min on 16 vCPUs (AMD EPYC).", "Our DFT code, r²SCAN single point with band energies (32 atoms, 48 k-points, bands at 4 k-points): 11 s on 16 vCPUs (AMD EPYC).", "Our DFT code, r²SCAN DFPT Γ-point phonons, permittivity and Born charges with their ground state (32 atoms, 24 k-points, further k-points of its own for the field's response): 73 s on 16 vCPUs (AMD EPYC).", "pydefect, finite-size charge corrections, 20 runs: 2 to 5 s each on 4 vCPUs, summing to 60 s.", "Its runs, timed or not, include those on the perfect crystal, and the semilocal search for the defect's structures."]}}